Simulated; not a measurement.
{"formula": "Cs3Yb(SO4)3", "space_group": "Cc", "property": "band gap and magnetic moments under pressure", "method": {"name": "r²SCAN, from cells of slightly less and more volume with the shape and atoms relaxed, at 0 K", "program": "dft", "known_error": "In our tests of r²SCAN on nine mostly stiff crystals without moments, the gap's dE/d ln V was on average 1.0 eV from the measured one and its dE/dP 7 meV per GPa, though a soft crystal's error per GPa can be many times that, and those tests say nothing of a magnet's slopes."}, "notes": ["The slopes leave out spin–orbit coupling, which can change them.", "The remaining notes are on the crystal's structure and ground state.", "r²SCAN binds trivalent Yb too weakly, by about 0.6 eV for each Yb atom beyond its usual error, and divalent YbCl₂ by 0.4, in our tests against measurement. It also puts Yb's filled 4f levels too high, which narrows the gap of a compound of divalent Yb or closes it.", "Beside the open 4f shell of trivalent Ce, Eu or Yb, the gap in r²SCAN usually opens at the 4f levels, and was 4 to 8 times too narrow in our tests on five oxides.", "With spin–orbit coupling a gap in r²SCAN is usually too narrow, so it needn't be nearer the real one than the gap without.", "r²SCAN can choose the wrong magnetic order, or give one to a crystal that really has none."], "caution": "Some of these results are doubtful; see the notes after them.", "values": {"gap_slope_with_pressure_meV_per_GPa": null, "gap_slope_with_log_volume_eV": null, "least_direct_gap_slope_with_log_volume_eV": null, "log_moment_slope_with_log_volume": null, "hydrostatic_bulk_modulus_GPa": null}, "structure": {"cell": {"a": 11.281, "b": 16.191, "c": 9.538, "beta": 124.26}, "sites": [["Cs", "4a", 0, 0.0674, 0], ["Cs", "4a", 0.0869, 0.2364, 0.3932], ["Cs", "4a", 0.2842, 0.3047, 0.0227], ["Yb", "4a", 0.4546, 0.0006, 0.1895], ["S", "4a", 0.2173, 0.4416, 0.6044], ["S", "4a", 0.2396, 0.1023, 0.7931], ["S", "4a", 0.41, 0.1597, 0.4043], ["O", "4a", 0.083, 0.1088, 0.6927], ["O", "4a", 0.109, 0.4269, 0.4184], ["O", "4a", 0.1352, 0.4559, 0.6828], ["O", "4a", 0.2611, 0.1705, 0.2613], ["O", "4a", 0.2799, 0.0355, 0.718], ["O", "4a", 0.2921, 0.0756, 0.9696], ["O", "4a", 0.3037, 0.4857, 0.1285], ["O", "4a", 0.3049, 0.3672, 0.6784], ["O", "4a", 0.3076, 0.1801, 0.7985], ["O", "4a", 0.4143, 0.1133, 0.5432], ["O", "4a", 0.4844, 0.2386, 0.4705], ["O", "4a", 0.4895, 0.1089, 0.3509]], "relaxed_in": "r²SCAN", "starting_structure": "a calculated one from the Materials Project"}, "ground_state": {"method": "r²SCAN", "program": "dft", "energy_above_hull_meV_per_atom": 0, "band_gap_eV": 0.96, "band_gap_with_spin_orbit_eV": 0.82, "magnetic_order": "antiferromagnetic", "kind_of_order_is_decided_in_this_method": false}, "notes_on_the_results": {"notes": ["The moments end in another state, even with no strain, so the numbers that follow may be far off, and don't count as results. With 2% less and more volume (steps of 0.02 in ln V), and the shape and atoms relaxed, in the same magnetic order, the pressure changes by +0.50 and −0.43 GPa, which is a bulk modulus of 23.4 GPa. Each 1% of volume changes a by 0.32%, b by 0.39% and c by 0.27%, and the angles too. The r²SCAN gap changes by −32 meV when squeezed and by −59 meV when stretched. Those make no single slope. The squeezed side alone gives a dE/d ln V of 1.62 eV and the stretched side −2.95, and neither counts as a result. The least direct gap changes by −31 meV when squeezed and by −58 meV when stretched. Those make no single slope. The squeezed side alone gives a dE/d ln V of 1.55 eV and the stretched side −2.91, and neither counts as a result. The integral of the spin density's size, which is 0.05 μB per atom, changes by −0.01% when squeezed and by +0.05% when stretched, but some spins turn over, so no slope is given.", "Its elastic constants didn't settle whether the structure is mechanically stable, and these results are for it with its symmetry kept.", "The remaining notes are on the crystal's structure and ground state.", "The crystal's relaxation began in space group R3c with 38 atoms in the primitive cell, and didn't keep that symmetry.", "The magnetic order is undecided, since the lowest states are too close to rank with confidence.", "The gap depends on the order: in r²SCAN and on the same k-points, another state, with a net moment of 1.0 μB per formula unit, has a gap that is 0.06 eV narrower.", "The ground state's band edges weren't searched for again with spin–orbit coupling, so its gap with that may be too wide."]}, "run_times": {"this_property": ["r²SCAN relaxation in a fixed cell, with its SCF unconverged, 6 runs (38 atoms, 60 k-points, spin-polarised): 11 to 23 min each on 16 vCPUs, summing to 90 min.", "r²SCAN relaxation in a fixed cell, 6 runs (38 atoms, 60 k-points, spin-polarised): from 47 min (13 steps) to 2.3 h (24 steps) on 32 vCPUs, summing to 9.4 h.", "r²SCAN relaxation in a fixed cell, 3 runs (38 atoms, 60 k-points, spin-polarised): from 36 min (9 steps) to 98 min (16 steps) on 16 vCPUs, summing to 3.0 h.", "r²SCAN single point with band energies, 3 runs (38 atoms, 60 k-points, spin-polarised): from 3.1 min (bands at 80 k-points) to 3.7 min (bands at 78 k-points) on 16 vCPUs (AMD EPYC), summing to 10 min.", "Together these used 377 vCPU-hours."]}}